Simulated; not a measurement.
{"formula": "Na2BeSe2", "space_group": "Ibam", "property": "orbital make-up of the electronic states", "method": {"name": "r²SCAN, with Löwdin's projections of the states", "program": "our DFT code", "known_error": "In our tests on 61 crystals, our DFT code and VASP agreed within 0.05 eV on a centre and 1 point on a share nine times in ten, but another choice of orbitals often changes a share by 10 to 60% of itself, and typically moves a centre by 0.1 eV, or by 0.3 for an early metal's d and 0.7 for a metal's p."}, "notes": ["Our DFT code projects the states on free atoms' orbitals, made orthogonal by Löwdin's method, and our own script averages over energy, so counts and shares are approximate.", "A shell's centre is the mean energy of the middle 80% of its filled states, over all its element's atoms, and its marks are the means around their 10% and 90% points. Its count includes its share of the bonds, so a formally empty shell has one too.", "Energies are from the valence-band top, and states are counted down to −17 eV. A shell may have gaps between its marks, so its centre is a mean and needn't be a level. Weight in a distant band can pull a mark far out, and the centre too.", "The shares of the highest filled and the lowest empty state are means over any states that are degenerate with them. Those within 0.3 eV can differ, since a flatter band nearby can outweigh that state.", "These states are calculated without spin–orbit coupling, which would split Se 4p.", "The remaining notes are on the crystal's structure and ground state.", "The gap in r²SCAN is typically 20 to 30% too narrow, by our tests."], "caution": "Some of these results are doubtful; see the notes after them.", "structure": {"cell": {"a": 6.21, "b": 11.691, "c": 5.802}, "sites": [["Na", "8j", 0.1722, 0.3577, 0], ["Be", "4a", 0, 0, 0.25], ["Se", "8j", 0.1962, 0.1073, 0]], "relaxed_in": "r²SCAN", "starting_structure": "a calculated one, made by putting other elements into a structure from the Materials Project or the Crystallography Open Database and relaxing it with the learned potential PET-OMat"}, "values": {"filled_shells": {"Se 4p": {"electrons_per_atom": 4.9, "centre_eV": -1.63, "lower_mark_eV": -3.8, "upper_mark_eV": -0.3}}, "shares_within_0.3_eV_of_the_valence_band_top_percent": {"Se 4p": 97, "the rest": 3}, "shares_within_0.3_eV_of_the_conduction_band_bottom_percent": {"Se 4p": 4, "the rest": 96}, "shares_of_the_highest_filled_state_percent": {"Se 4p": 98, "the rest": 2}, "shares_of_the_lowest_empty_state_percent": {"the rest": 100}}, "ground_state": {"method": "r²SCAN", "program": "our DFT code", "energy_above_hull_meV_per_atom": 0, "magnetic_order": "none"}, "notes_on_the_results": {"notes": ["The rest of the states lies in shells that aren't named, such as most elements' outer s, or in no orbital, as between the atoms. At the conduction-band bottom it is so large that the named shells are a poor description. Most metals' empty p shells aren't projected on, so their neighbours' counts and shares take in part of that weight."]}, "run_times": {"this_property": ["Our DFT code, r²SCAN single point with density of states (10 atoms, 5×5×5 k-mesh, 11×11×11 k-mesh for the density of states): 23 s on 16 vCPUs (Intel Xeon)."]}}